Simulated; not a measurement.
{"formula": "La4CoZn", "space_group": "F-43m", "property": "relaxed structure and formation energy", "method": {"name": "r²SCAN", "program": "dft", "known_error": "On alloys and other crystals with few anions or none in our tests, it missed measured formation enthalpies by 0.05 eV per atom and volumes by 1.5% on average. Its competing phases and elements may have used any of our builds. Put on one zero, their energies agreed within 0.13 meV per atom in nine of ten, but about one magnetic run in fifty ended in another state."}, "notes": ["A learned potential took the relaxation's first steps, and DFT finished it. No distortion of lower symmetry was looked for, except any that an order of spins or orbitals brings, so the crystal may be unstable against one.", "The hull is built from a list of measured and predicted phases of these elements, in the same method. Most of those were relaxed by a learned potential and then loosely by DFT, which in a few left the potential's cell as it was.", "In our tests the cohesive energies of 22 transition metals missed by 0.4 eV per atom on average, and a compound carries its elements' errors in proportion.", "The states at the Fermi level are averaged over about 0.1 eV.", "A label such as La1 counts that element's sites, in the structure's order.", "The formation energy is relative to double hcp La, ferromagnetic fcc Co (lower in r²SCAN than its usual form) and hcp Zn.", "Our list of phases has no other structure of this formula, so none was compared.", "r²SCAN puts the magnetic metals Cr, Fe and Co too low in energy beside many of their compounds, so one that has been made can seem unstable, most of all where that element is among its competing phases. In our tests, the formation energies of CoSb, Co₂P, Zr₂Co, HfCo₂, FeGe, FeSi and Cr₃Si lay about 0.1 to 0.2 eV per atom above measured ones, but those of Pt's alloys with Cr or Fe (CrPt₃, FePt, FePt₃ and Fe₃Pt) lay about as far below."], "structure": {"cell": {"a": 13.843}, "sites": [["La", "16e", 0.0977, 0.0977, 0.0977], ["La", "24f", 0.3093, 0, 0], ["La", "24g", 0.5575, 0.25, 0.25], ["Co", "16e", 0.8893, 0.8893, 0.8893], ["Zn", "16e", 0.3234, 0.3234, 0.3234]], "relaxed_in": "r²SCAN", "before_relaxation": {"source": "a guess, made by putting other elements into another crystal's structure, and relaxing or resizing it with learned potentials", "space_group": "F-43m", "cell": {"a": 13.807}, "sites": [["La", "16e", 0.0975, 0.0975, 0.0975], ["La", "24f", 0.3115, 0, 0], ["La", "24g", 0.5585, 0.25, 0.25], ["Co", "16e", 0.8902, 0.8902, 0.8902], ["Zn", "16e", 0.324, 0.324, 0.324]]}}, "values": {"formation_energy_eV_per_atom": -0.109, "energy_above_hull_meV_per_atom": 41, "cohesive_energy_eV_per_atom": 3.76, "band_gap_eV": 0.0, "states_at_fermi_level_per_eV_per_atom": 0.84, "unenhanced_sommerfeld_coefficient_mJ_per_K2_per_mol_of_atoms": 1.97, "density_g_per_cm3": 6.81, "volume_Å3_per_atom": 27.63, "magnetic_order": "none", "dimensions_of_bonding": 3, "is_polar": false, "nearest_neighbours_Å": {"La–Co": 2.82, "Zn–Zn": 2.87, "La–Zn": 3.46}, "neighbours": {"La1": "3 Co at 2.90 Å, 3 Zn at 3.49 Å and 9 La (3 at 3.50, 3 at 3.67 and 3 at 3.83 Å)", "La2": "2 Zn at 3.46 Å, 10 La (2 at 3.50, 4 at 3.64 and 4 at 3.73 Å) and 2 Co at 3.50 Å", "La3": "2 Co at 2.82 Å (150° apart), 2 Zn at 3.54 Å and 10 La (4 at 3.64, 2 at 3.67 and 4 at 3.77 Å)", "Co": "9 La (3 at 2.82, 3 at 2.90 and 3 at 3.50 Å)", "Zn": "3 Zn at 2.87 Å and 9 La (3 at 3.46, 3 at 3.49 and 3 at 3.54 Å) [icosahedron]"}, "lowest_mixture_of_other_formulas": [{"formula": "La2Zn", "space_group": "I4/mmm", "share_of_atoms": 0.5, "formation_energy_eV_per_atom": -0.242, "structure_is_by_analogy": true}, {"formula": "La4Co", "space_group": "I4_1/amd", "share_of_atoms": 0.278, "formation_energy_eV_per_atom": -0.05, "structure_is_from": "Alexandria"}, {"formula": "LaCo", "space_group": "P6_3/mmc", "share_of_atoms": 0.222, "formation_energy_eV_per_atom": -0.07, "structure_is_from": "our own calculations"}], "energy_above_that_mixture_meV_per_atom": 41}, "notes_on_the_results": {"notes": ["The relaxed crystal is itself among the listed phases, one built by analogy with a form of La₄MgCo.", "No lower state came from starting with parallel or opposed spins."]}, "run_times": {"relaxation_and_ground_state": ["The learned potential PET-OMat, first guess at the structure, which DFT may not use (24 atoms): 8 s on 4 vCPUs (Intel Xeon).", "r²SCAN single point, 3 runs (24 atoms): from 43 s (4×4×4 k-mesh, light settings) to 2.3 min (5×5×5 k-mesh) on 4 vCPUs (Intel Xeon), summing to 4.1 min.", "r²SCAN single point, 15 runs (spin-polarised, light settings): from 18 s to 3.1 min (both of those: 24 atoms, 4×4×4 k-mesh) on 16 vCPUs, summing to 13 min.", "r²SCAN relaxation (24 atoms, 4×4×4 k-mesh, 4 steps): 24 s on 16 vCPUs (Intel Xeon).", "r²SCAN single point with band energies (24 atoms, 4×4×4 k-mesh, bands at 32 k-points): 28 s on 16 vCPUs (AMD EPYC).", "Together these used 4.0 vCPU-hours."]}}